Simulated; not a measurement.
{"formula": "Pt2RhS4", "space_group": "Imma", "property": "band gap", "method": {"name": "HSE06, without phonons or spin–orbit coupling", "program": "dft", "known_error": "In our tests HSE06 closed several narrow gaps, of up to 0.3 eV, and an optical one of 0.75 eV. A zero can also be false where the real crystal has a lower symmetry."}, "notes": ["The calculation keeps the crystal's symmetry, so it could miss a gap that needs orbitals or charges to order, or atoms to pair."], "values": {"band_gap_eV": 0.0, "band_gap_with_spin_orbit_eV": null}, "structure": {"cell": {"a": 7.068, "b": 6.986, "c": 9.932}, "sites": [["Pt", "4c", 0.25, 0.25, 0.25], ["Pt", "4e", 0, 0.25, 0.6221], ["Rh", "4a", 0, 0, 0], ["S", "8h", 0, 0.0172, 0.2388], ["S", "8i", 0.2271, 0.25, 0.0086]], "relaxed_in": "r²SCAN", "starting_structure": "a guess, made by putting other elements into another crystal's structure, and relaxing or resizing it with learned potentials"}, "ground_state": {"method": "r²SCAN", "program": "dft", "energy_above_hull_meV_per_atom": 100, "band_gap_eV": 0.0, "band_gap_with_spin_orbit_eV": 0.0, "magnetic_order": "none"}, "notes_on_the_results": {"notes": ["HSE06 with spin–orbit coupling wasn't run, since so plain a metal would have no gap with it either."]}, "run_times": {"this_property": ["HSE06 single point with band energies (14 atoms, 4×4×4 k-mesh, bands at 3 k-points): 35 s on 16 vCPUs (Intel Xeon).", "HSE06 single point (14 atoms, 4×4×4 k-mesh): 17 s on 16 vCPUs (Intel Xeon).", "Together these used 14 vCPU-minutes."]}}